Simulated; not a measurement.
{"material": "amorphous HfSiO₄ on GaN", "family": "amorphous insulators on GaN and silicon carbide", "design": {"channel": "GaN", "host": "Si", "guest": "Hf", "share": 0.5, "nitrogen": 0}, "what": "one periodic stack of amorphous HfSiO₄ and GaN(0001), with two interfaces", "formula": "Ga120Hf19H18N120O85Si19", "method": "Quenched from the melt with the learned potential PET-MAD, and partly relaxed in r²SCAN with the channel's inner planes held. The barriers use this stack's line-up, HSE06 edges for the channel, and dielectric-dependent PBE0 edges for the vibrating glass. The channel is two mirrored halves, whose backs are capped with hydrogen and face each other across a gap.", "check_against_measurements": {"summary": "Barriers for holes were compared with 18 photoemission values from three groups, mostly of simple oxides on GaN. A change of insulator within one group's values was 0.63 eV off, against 1.03 eV for predicting no change, but among the metal oxides alone it was hardly better than predicting no change. Barriers for electrons failed the same check (1.6 eV off, no better than no change), and oxynitrides, the interface's own dipole and the other properties are unchecked.", "properties": {"barrier for holes": {"bar": "missed, with an error in a change of 0.63 eV, where 0.5 was allowed and predicting no change gives 1.03", "least_change_taken_as_resolved": "0.65 eV"}}, "failed": {"barrier for electrons": "an error in a change of 1.63 eV, against a bar of 0.50 and 1.60 for predicting no change"}}, "known_limit": "Against 12 measured cases on GaN and SiC, ten of this method's conduction edges were within about 0.8 eV, as often high as low. MgO's was about 3 eV too low, and that of an oxide of Al and Ti 1.5 eV too high. So a change in the barrier for electrons between insulators was no better than predicting none.", "caveats": ["By our own rule, a cell is partly crystallised if its cations' strongest Bragg peak is over half a perfect crystal's. Glassy ones have 0.15 to 0.4 of it, and some lie between.", "The hybrid's gaps of these glasses can miss those of real films by about 2 eV either way. Silica's is 9.9 eV against a measured 8.9 (Afanas'ev and Stesmans, 2000), and MgO's barriers on GaN are 2.3 eV for holes and 0.1 for electrons, against a measured 1.2 and 2.8 (Supardan and colleagues, 2019)."], "against_photoemission": "This very pair wasn't compared. In the check's HfO₂ on GaN, the barrier for holes is 0.31 eV above the median of 2 series of measurements (whose values span 1.3 eV). In the check's SiO₂ on GaN, the barrier for holes is within 0.1 eV of the median of 2 series of measurements (whose values span 1.2 eV). This design may miss by another amount.", "quench_ps": 13.8, "partly_crystallised": false, "strongest_bragg_peak_of_the_cations": 0.261, "barriers_ev": {"electrons": 3.316, "holes": 1.09}, "r2scan_gap_at_one_k_point_ev": 1.877, "largest_force_left_ev_angstrom": 0.104, "structure_from_learned_potential": {"lattice_angstrom": [[9.567, 5.524, 0.0], [-9.567, 5.524, 0.0], [0.0, 0.0, 47.247]], "sites_fractional": [["Ga", 0.9953, 0.4954, 0.5948], ["Ga", 0.1603, 0.8232, 0.5985], ["Ga", 0.9919, 0.0029, 0.5914], ["Ga", 0.1745, 0.3276, 0.5978], ["Ga", 0.3344, 0.6582, 0.597], ["Ga", 0.3361, 0.1632, 0.5945], ["Ga", 0.5003, 0.4979, 0.5888], ["Ga", 0.6602, 0.8255, 0.5917], ["Ga", 0.499, 0.9917, 0.5949], ["Ga", 0.6687, 0.332, 0.5916], ["Ga", 0.8311, 0.6655, 0.591], ["Ga", 0.8431, 0.1578, 0.5916], ["N", 0.1662, 0.661, 0.5826], ["N", 0.3303, 0.9918, 0.5829], ["N", 0.168, 0.1614, 0.5808], ["N", 0.3292, 0.4926, 0.5799], ["N", 0.4936, 0.8256, 0.5798], ["N", 0.5015, 0.3275, 0.5787], ["N", 0.6659, 0.6655, 0.578], ["N", 0.823, 0.9877, 0.5765], ["N", 0.6719, 0.1638, 0.5826], ["N", 0.832, 0.4966, 0.5785], ["N", 0.0015, 0.8369, 0.5817], ["N", 0.0066, 0.3316, 0.5824], ["Ga", 0.1675, 0.6665, 0.5405], ["Ga", 0.3321, 0.998, 0.5403], ["Ga", 0.1677, 0.1673, 0.5392], ["Ga", 0.3311, 0.4993, 0.539], ["Ga", 0.4983, 0.8316, 0.539], ["Ga", 0.5, 0.332, 0.5379], ["Ga", 0.6671, 0.6675, 0.5374], ["Ga", 0.8319, 0.9981, 0.5367], ["Ga", 0.667, 0.1656, 0.5392], ["Ga", 0.8336, 0.4995, 0.5379], ["Ga", 0.0017, 0.8344, 0.5394], ["Ga", 0.0025, 0.3345, 0.5398], ["N", 0.0, 0.5, 0.5253], ["N", 0.1667, 0.8333, 0.5253], ["N", 0.0, 0.0, 0.5253], ["N", 0.1667, 0.3333, 0.5253], ["N", 0.3333, 0.6667, 0.5253], ["N", 0.3333, 0.1667, 0.5253], ["N", 0.5, 0.5, 0.5253], ["N", 0.6667, 0.8333, 0.5253], ["N", 0.5, 0.0, 0.5253], ["N", 0.6667, 0.3333, 0.5253], ["N", 0.8333, 0.6667, 0.5253], ["N", 0.8333, 0.1667, 0.5253], ["Ga", 0.0, 0.5, 0.4839], ["Ga", 0.1667, 0.8333, 0.4839], ["Ga", 0.0, 0.0, 0.4839], ["Ga", 0.1667, 0.3333, 0.4839], ["Ga", 0.3333, 0.6667, 0.4839], ["Ga", 0.3333, 0.1667, 0.4839], ["Ga", 0.5, 0.5, 0.4839], ["Ga", 0.6667, 0.8333, 0.4839], ["Ga", 0.5, 0.0, 0.4839], ["Ga", 0.6667, 0.3333, 0.4839], ["Ga", 0.8333, 0.6667, 0.4839], ["Ga", 0.8333, 0.1667, 0.4839], ["N", 0.1667, 0.6667, 0.4704], ["N", 0.3333, 1.0, 0.4704], ["N", 0.1667, 0.1667, 0.4704], ["N", 0.3333, 0.5, 0.4704], ["N", 0.5, 0.8333, 0.4704], ["N", 0.5, 0.3333, 0.4704], ["N", 0.6667, 0.6667, 0.4704], ["N", 0.8333, 1.0, 0.4704], ["N", 0.6667, 0.1667, 0.4704], ["N", 0.8333, 0.5, 0.4704], ["N", 0.0, 0.8333, 0.4704], ["N", 1.0, 0.3333, 0.4704], ["Ga", 0.1667, 0.6667, 0.4289], ["Ga", 0.3333, 1.0, 0.4289], ["Ga", 0.1667, 0.1667, 0.4289], ["Ga", 0.3333, 0.5, 0.4289], ["Ga", 0.5, 0.8333, 0.4289], ["Ga", 0.5, 0.3333, 0.4289], ["Ga", 0.6667, 0.6667, 0.4289], ["Ga", 0.8333, 1.0, 0.4289], ["Ga", 0.6667, 0.1667, 0.4289], ["Ga", 0.8333, 0.5, 0.4289], ["Ga", 0.0, 0.8333, 0.4289], ["Ga", 1.0, 0.3333, 0.4289], ["N", 0.0, 0.5, 0.4154], ["N", 0.1667, 0.8333, 0.4154], ["N", 0.0, 0.0, 0.4154], ["N", 0.1667, 0.3333, 0.4154], ["N", 0.3333, 0.6667, 0.4154], ["N", 0.3333, 0.1667, 0.4154], ["N", 0.5, 0.5, 0.4154], ["N", 0.6667, 0.8333, 0.4154], ["N", 0.5, 0.0, 0.4154], ["N", 0.6667, 0.3333, 0.4154], ["N", 0.8333, 0.6667, 0.4154], ["N", 0.8333, 0.1667, 0.4154], ["Ga", 0.0, 0.5, 0.374], ["Ga", 0.1667, 0.8333, 0.374], ["Ga", 0.0, 0.0, 0.374], ["Ga", 0.1667, 0.3333, 0.374], ["Ga", 0.3333, 0.6667, 0.374], ["Ga", 0.3333, 0.1667, 0.374], ["Ga", 0.5, 0.5, 0.374], ["Ga", 0.6667, 0.8333, 0.374], ["Ga", 0.5, 0.0, 0.374], ["Ga", 0.6667, 0.3333, 0.374], ["Ga", 0.8333, 0.6667, 0.374], ["Ga", 0.8333, 0.1667, 0.374], ["N", 0.1667, 0.6667, 0.3604], ["N", 0.3333, 1.0, 0.3604], ["N", 0.1667, 0.1667, 0.3604], ["N", 0.3333, 0.5, 0.3604], ["N", 0.5, 0.8333, 0.3604], ["N", 0.5, 0.3333, 0.3604], ["N", 0.6667, 0.6667, 0.3604], ["N", 0.8333, 1.0, 0.3604], ["N", 0.6667, 0.1667, 0.3604], ["N", 0.8333, 0.5, 0.3604], ["N", 0.0, 0.8333, 0.3604], ["N", 1.0, 0.3333, 0.3604], ["H", 0.3333, 1.0, 0.3388], ["H", 0.1667, 0.1667, 0.3388], ["H", 0.3333, 0.5, 0.3388], ["H", 0.5, 0.8333, 0.3388], ["H", 0.6667, 0.6667, 0.3388], ["H", 0.6667, 0.1667, 0.3388], ["H", 0.8333, 0.5, 0.3388], ["H", 0.0, 0.8333, 0.3388], ["H", 1.0, 0.3333, 0.3388], ["Ga", 0.0019, 0.4995, 0.9991], ["Ga", 0.1604, 0.8339, 0.9985], ["Ga", 0.0022, 0.0012, 0.0011], ["Ga", 0.1628, 0.3305, 0.0008], ["Ga", 0.3347, 0.6712, 0.9989], ["Ga", 0.3355, 0.1676, 0.0001], ["Ga", 0.496, 0.4992, 0.0001], ["Ga", 0.6692, 0.8349, 0.007], ["Ga", 0.5011, 0.0061, 0.9987], ["Ga", 0.6687, 0.3384, 0.002], ["Ga", 0.834, 0.6676, 0.0013], ["Ga", 0.8293, 0.169, 0.9993], ["N", 0.1695, 0.6706, 0.0121], ["N", 0.3314, 0.9983, 0.0126], ["N", 0.169, 0.1674, 0.014], ["N", 0.3303, 0.5031, 0.0129], ["N", 0.5014, 0.8377, 0.0128], ["N", 0.4984, 0.337, 0.0143], ["N", 0.6623, 0.6642, 0.0139], ["N", 0.8342, 0.0035, 0.0136], ["N", 0.6639, 0.1675, 0.0143], ["N", 0.8386, 0.5037, 0.014], ["N", 0.9989, 0.8341, 0.0155], ["N", 0.9969, 0.3305, 0.0139], ["Ga", 0.1667, 0.6675, 0.0541], ["Ga", 0.3325, 0.9994, 0.0543], ["Ga", 0.1675, 0.1669, 0.0551], ["Ga", 0.3328, 0.5005, 0.0546], ["Ga", 0.4983, 0.8341, 0.0553], ["Ga", 0.4994, 0.3335, 0.0552], ["Ga", 0.6662, 0.6645, 0.0558], ["Ga", 0.8356, 0.0026, 0.0556], ["Ga", 0.6663, 0.1664, 0.055], ["Ga", 0.8348, 0.5006, 0.055], ["Ga", 0.0007, 0.8335, 0.0555], ["Ga", 0.9995, 0.3331, 0.0549], ["N", 0.0, 0.5, 0.0685], ["N", 0.1667, 0.8333, 0.0685], ["N", 0.0, 0.0, 0.0685], ["N", 0.1667, 0.3333, 0.0685], ["N", 0.3333, 0.6667, 0.0685], ["N", 0.3333, 0.1667, 0.0685], ["N", 0.5, 0.5, 0.0685], ["N", 0.6667, 0.8333, 0.0685], ["N", 0.5, 0.0, 0.0685], ["N", 0.6667, 0.3333, 0.0685], ["N", 0.8333, 0.6667, 0.0685], ["N", 0.8333, 0.1667, 0.0685], ["Ga", 0.0, 0.5, 0.1099], ["Ga", 0.1667, 0.8333, 0.1099], ["Ga", 0.0, 0.0, 0.1099], ["Ga", 0.1667, 0.3333, 0.1099], ["Ga", 0.3333, 0.6667, 0.1099], ["Ga", 0.3333, 0.1667, 0.1099], ["Ga", 0.5, 0.5, 0.1099], ["Ga", 0.6667, 0.8333, 0.1099], ["Ga", 0.5, 0.0, 0.1099], ["Ga", 0.6667, 0.3333, 0.1099], ["Ga", 0.8333, 0.6667, 0.1099], ["Ga", 0.8333, 0.1667, 0.1099], ["N", 0.1667, 0.6667, 0.1235], ["N", 0.3333, 1.0, 0.1235], ["N", 0.1667, 0.1667, 0.1235], ["N", 0.3333, 0.5, 0.1235], ["N", 0.5, 0.8333, 0.1235], ["N", 0.5, 0.3333, 0.1235], ["N", 0.6667, 0.6667, 0.1235], ["N", 0.8333, 1.0, 0.1235], ["N", 0.6667, 0.1667, 0.1235], ["N", 0.8333, 0.5, 0.1235], ["N", 0.0, 0.8333, 0.1235], ["N", 1.0, 0.3333, 0.1235], ["Ga", 0.1667, 0.6667, 0.1649], ["Ga", 0.3333, 1.0, 0.1649], ["Ga", 0.1667, 0.1667, 0.1649], ["Ga", 0.3333, 0.5, 0.1649], ["Ga", 0.5, 0.8333, 0.1649], ["Ga", 0.5, 0.3333, 0.1649], ["Ga", 0.6667, 0.6667, 0.1649], ["Ga", 0.8333, 1.0, 0.1649], ["Ga", 0.6667, 0.1667, 0.1649], ["Ga", 0.8333, 0.5, 0.1649], ["Ga", 0.0, 0.8333, 0.1649], ["Ga", 1.0, 0.3333, 0.1649], ["N", 0.0, 0.5, 0.1785], ["N", 0.1667, 0.8333, 0.1785], ["N", 0.0, 0.0, 0.1785], ["N", 0.1667, 0.3333, 0.1785], ["N", 0.3333, 0.6667, 0.1785], ["N", 0.3333, 0.1667, 0.1785], ["N", 0.5, 0.5, 0.1785], ["N", 0.6667, 0.8333, 0.1785], ["N", 0.5, 0.0, 0.1785], ["N", 0.6667, 0.3333, 0.1785], ["N", 0.8333, 0.6667, 0.1785], ["N", 0.8333, 0.1667, 0.1785], ["Ga", 0.0, 0.5, 0.2199], ["Ga", 0.1667, 0.8333, 0.2199], ["Ga", 0.0, 0.0, 0.2199], ["Ga", 0.1667, 0.3333, 0.2199], ["Ga", 0.3333, 0.6667, 0.2199], ["Ga", 0.3333, 0.1667, 0.2199], ["Ga", 0.5, 0.5, 0.2199], ["Ga", 0.6667, 0.8333, 0.2199], ["Ga", 0.5, 0.0, 0.2199], ["Ga", 0.6667, 0.3333, 0.2199], ["Ga", 0.8333, 0.6667, 0.2199], ["Ga", 0.8333, 0.1667, 0.2199], ["N", 0.1667, 0.6667, 0.2334], ["N", 0.3333, 1.0, 0.2334], ["N", 0.1667, 0.1667, 0.2334], ["N", 0.3333, 0.5, 0.2334], ["N", 0.5, 0.8333, 0.2334], ["N", 0.5, 0.3333, 0.2334], ["N", 0.6667, 0.6667, 0.2334], ["N", 0.8333, 1.0, 0.2334], ["N", 0.6667, 0.1667, 0.2334], ["N", 0.8333, 0.5, 0.2334], ["N", 0.0, 0.8333, 0.2334], ["N", 1.0, 0.3333, 0.2334], ["H", 0.3333, 1.0, 0.255], ["H", 0.1667, 0.1667, 0.255], ["H", 0.3333, 0.5, 0.255], ["H", 0.5, 0.8333, 0.255], ["H", 0.6667, 0.6667, 0.255], ["H", 0.6667, 0.1667, 0.255], ["H", 0.8333, 0.5, 0.255], ["H", 0.0, 0.8333, 0.255], ["H", 1.0, 0.3333, 0.255], ["O", 0.5652, 0.9567, 0.7325], ["O", 0.2105, 0.6972, 0.7349], ["Hf", 0.9555, 0.1584, 0.8316], ["Hf", 0.0967, 0.723, 0.6753], ["O", 0.4707, 0.5062, 0.9604], ["O", 0.9653, 0.7857, 0.6975], ["O", 0.2094, 0.4267, 0.7582], ["O", 0.95, 0.2233, 0.9166], ["O", 0.656, 0.8261, 0.6314], ["Hf", 0.6966, 0.6892, 0.8945], ["O", 0.79, 0.9985, 0.7148], ["O", 0.1504, 0.9609, 0.8815], ["O", 0.0819, 0.3334, 0.8529], ["O", 0.2208, 0.8236, 0.8416], ["O", 0.798, 0.5265, 0.813], ["Si", 0.6601, 0.1853, 0.8406], ["O", 0.1156, 0.8222, 0.9606], ["O", 0.5542, 0.8328, 0.6774], ["Si", 0.793, 0.1592, 0.9278], ["O", 0.5273, 0.377, 0.8256], ["Hf", 0.4783, 0.892, 0.9255], ["O", 0.2654, 0.1109, 0.6915], ["Hf", 0.3517, 0.9783, 0.8708], ["O", 0.1828, 0.18, 0.9066], ["O", 0.7462, 0.2745, 0.9166], ["O", 0.5204, 0.1112, 0.6889], ["Si", 0.9234, 0.1329, 0.6547], ["O", 0.7658, 0.7613, 0.7241], ["O", 0.678, 0.0036, 0.9165], ["O", 0.9327, 0.479, 0.6314], ["O", 0.3589, 0.1639, 0.8663], ["O", 0.6744, 0.3073, 0.8635], ["O", 0.0015, 0.6869, 0.8824], ["Si", 0.7945, 0.6464, 0.7001], ["O", 0.9948, 0.3009, 0.656], ["Si", 0.9944, 0.8287, 0.8859], ["O", 0.3941, 0.202, 0.6319], ["Si", 0.1926, 0.8351, 0.8069], ["Si", 0.205, 0.1525, 0.8734], ["O", 0.4781, 0.3259, 0.9131], ["Hf", 0.5465, 0.2185, 0.9364], ["O", 0.939, 0.8247, 0.9185], ["Si", 0.3574, 0.0357, 0.6994], ["O", 0.2116, 0.2986, 0.6344], ["O", 0.7465, 0.5219, 0.7234], ["O", 0.5538, 0.5807, 0.8686], ["Hf", 0.3709, 0.864, 0.7512], ["O", 0.7567, 0.0711, 0.6616], ["Hf", 0.6905, 0.1348, 0.7097], ["O", 0.5242, 0.9787, 0.6326], ["O", 0.6823, 0.2629, 0.8098], ["O", 0.0301, 0.4819, 0.9621], ["Hf", 0.5211, 0.3848, 0.8672], ["O", 0.3847, 0.7033, 0.9585], ["O", 0.0071, 0.0813, 0.6758], ["Hf", 0.0875, 0.4048, 0.9324], ["Hf", 0.5049, 0.6254, 0.6596], ["Hf", 0.2677, 0.559, 0.7265], ["O", 0.6626, 0.3725, 0.6377], ["Hf", 0.9456, 0.4818, 0.8026], ["O", 0.7821, 0.148, 0.8453], ["Si", 0.0316, 0.3791, 0.6866], ["O", 0.9278, 0.0118, 0.8027], ["O", 0.6717, 0.2545, 0.7364], ["O", 0.1661, 0.3132, 0.9621], ["O", 0.2733, 0.8781, 0.6862], ["O", 0.7245, 0.5248, 0.894], ["Hf", 0.2317, 0.2527, 0.6732], ["Si", 0.4324, 0.6045, 0.9409], ["Si", 0.5041, 0.3553, 0.6433], ["O", 0.6603, 0.3492, 0.9646], ["O", 0.2802, 0.4343, 0.813], ["Si", 0.6481, 0.3953, 0.8046], ["O", 0.3389, 0.8933, 0.7907], ["O", 0.1247, 0.934, 0.7999], ["O", 0.5579, 0.7216, 0.9216], ["O", 0.5198, 0.4948, 0.6273], ["O", 0.446, 0.3855, 0.6727], ["Si", 0.6162, 0.9296, 0.6494], ["O", 0.512, 0.0474, 0.8455], ["O", 0.8599, 0.5603, 0.6764], ["O", 0.1247, 0.7812, 0.6361], ["O", 0.6834, 0.6514, 0.6779], ["O", 0.0276, 0.991, 0.7518], ["O", 0.4439, 0.7097, 0.7476], ["O", 0.001, 0.984, 0.9631], ["O", 0.8797, 0.4571, 0.7632], ["Si", 0.8211, 0.519, 0.6435], ["O", 0.3028, 0.487, 0.922], ["Si", 0.2457, 0.4266, 0.8467], ["O", 0.6183, 0.4013, 0.7714], ["Hf", 0.1619, 0.6426, 0.8681], ["O", 0.0962, 0.6716, 0.799], ["O", 0.4596, 0.0494, 0.9078], ["Si", 0.979, 0.8352, 0.952], ["O", 0.8345, 0.7035, 0.964], ["O", 0.7956, 0.153, 0.9619], ["O", 0.9311, 0.0948, 0.6219], ["O", 0.346, 0.0105, 0.7333], ["O", 0.1646, 0.3591, 0.6987], ["Hf", 0.8559, 0.4545, 0.8844], ["Hf", 0.599, 0.797, 0.7184], ["O", 0.3672, 0.636, 0.634], ["Si", 0.1717, 0.3452, 0.7876], ["O", 0.4935, 0.0133, 0.9593], ["Hf", 0.9396, 0.9497, 0.7151], ["O", 0.8181, 0.6472, 0.6287], ["O", 0.0146, 0.3161, 0.7988], ["O", 0.3214, 0.7971, 0.894], ["O", 0.0767, 0.1001, 0.8521], ["O", 0.3623, 0.1857, 0.9609], ["O", 0.8566, 0.8152, 0.8704], ["O", 0.0527, 0.5048, 0.9008], ["O", 0.8915, 0.296, 0.7044], ["O", 0.9707, 0.4953, 0.8484], ["Hf", 0.306, 0.2958, 0.9359], ["O", 0.2938, 0.5827, 0.8572], ["Si", 0.0609, 0.0272, 0.7855], ["Si", 0.7325, 0.4117, 0.7476], ["O", 0.1128, 0.5493, 0.6872], ["O", 0.4298, 0.6024, 0.6996], ["O", 0.1713, 0.1971, 0.7869], ["O", 0.3095, 0.3429, 0.8647]]}, "structure_after_r2scan": {"lattice_angstrom": [[9.567, 5.524, 0.0], [-9.567, 5.524, 0.0], [0.0, 0.0, 47.247]], "sites_fractional": [["Ga", 0.9962, 0.497, 0.5948], ["Ga", 0.1611, 0.8248, 0.5982], ["Ga", 0.9929, 0.0045, 0.592], ["Ga", 0.1755, 0.3286, 0.598], ["Ga", 0.3356, 0.6599, 0.5971], ["Ga", 0.3374, 0.1652, 0.5945], ["Ga", 0.501, 0.4997, 0.5891], ["Ga", 0.6615, 0.8282, 0.592], ["Ga", 0.5, 0.9934, 0.595], ["Ga", 0.6695, 0.3341, 0.5921], ["Ga", 0.832, 0.6673, 0.591], ["Ga", 0.8436, 0.1595, 0.5919], ["N", 0.1671, 0.6622, 0.5825], ["N", 0.3316, 0.9938, 0.5828], ["N", 0.1688, 0.1626, 0.5809], ["N", 0.3302, 0.4939, 0.58], ["N", 0.4949, 0.8275, 0.5798], ["N", 0.5027, 0.3299, 0.5788], ["N", 0.6665, 0.6674, 0.5781], ["N", 0.8247, 0.9902, 0.5767], ["N", 0.6726, 0.1659, 0.5825], ["N", 0.8326, 0.4982, 0.5785], ["N", 0.0021, 0.8383, 0.5815], ["N", 0.0072, 0.3328, 0.5824], ["Ga", 0.1677, 0.6666, 0.5406], ["Ga", 0.3323, 0.9983, 0.5404], ["Ga", 0.1677, 0.1673, 0.5394], ["Ga", 0.3312, 0.4995, 0.5392], ["Ga", 0.4985, 0.8317, 0.5391], ["Ga", 0.5002, 0.3324, 0.538], ["Ga", 0.6671, 0.6677, 0.5377], ["Ga", 0.8319, 0.9982, 0.5369], ["Ga", 0.6672, 0.1661, 0.5394], ["Ga", 0.8335, 0.4996, 0.5381], ["Ga", 0.0018, 0.8349, 0.5395], ["Ga", 0.0027, 0.3347, 0.54], ["N", 0.0, 0.5, 0.5253], ["N", 0.1667, 0.8333, 0.5253], ["N", 0.0, 0.0, 0.5253], ["N", 0.1667, 0.3333, 0.5253], ["N", 0.3333, 0.6667, 0.5253], ["N", 0.3333, 0.1667, 0.5253], ["N", 0.5, 0.5, 0.5253], ["N", 0.6667, 0.8333, 0.5253], ["N", 0.5, 0.0, 0.5253], ["N", 0.6667, 0.3333, 0.5253], ["N", 0.8333, 0.6667, 0.5253], ["N", 0.8333, 0.1667, 0.5253], ["Ga", 0.0, 0.5, 0.4839], ["Ga", 0.1667, 0.8333, 0.4839], ["Ga", 0.0, 0.0, 0.4839], ["Ga", 0.1667, 0.3333, 0.4839], ["Ga", 0.3333, 0.6667, 0.4839], ["Ga", 0.3333, 0.1667, 0.4839], ["Ga", 0.5, 0.5, 0.4839], ["Ga", 0.6667, 0.8333, 0.4839], ["Ga", 0.5, 0.0, 0.4839], ["Ga", 0.6667, 0.3333, 0.4839], ["Ga", 0.8333, 0.6667, 0.4839], ["Ga", 0.8333, 0.1667, 0.4839], ["N", 0.1667, 0.6667, 0.4704], ["N", 0.3333, 1.0, 0.4704], ["N", 0.1667, 0.1667, 0.4704], ["N", 0.3333, 0.5, 0.4704], ["N", 0.5, 0.8333, 0.4704], ["N", 0.5, 0.3333, 0.4704], ["N", 0.6667, 0.6667, 0.4704], ["N", 0.8333, 1.0, 0.4704], ["N", 0.6667, 0.1667, 0.4704], ["N", 0.8333, 0.5, 0.4704], ["N", 0.0, 0.8333, 0.4704], ["N", 1.0, 0.3333, 0.4704], ["Ga", 0.1667, 0.6667, 0.4289], ["Ga", 0.3333, 1.0, 0.4289], ["Ga", 0.1667, 0.1667, 0.4289], ["Ga", 0.3333, 0.5, 0.4289], ["Ga", 0.5, 0.8333, 0.4289], ["Ga", 0.5, 0.3333, 0.4289], ["Ga", 0.6667, 0.6667, 0.4289], ["Ga", 0.8333, 1.0, 0.4289], ["Ga", 0.6667, 0.1667, 0.4289], ["Ga", 0.8333, 0.5, 0.4289], ["Ga", 0.0, 0.8333, 0.4289], ["Ga", 1.0, 0.3333, 0.4289], ["N", 0.0, 0.5, 0.4154], ["N", 0.1667, 0.8333, 0.4154], ["N", 0.0, 0.0, 0.4154], ["N", 0.1667, 0.3333, 0.4154], ["N", 0.3333, 0.6667, 0.4154], ["N", 0.3333, 0.1667, 0.4154], ["N", 0.5, 0.5, 0.4154], ["N", 0.6667, 0.8333, 0.4154], ["N", 0.5, 0.0, 0.4154], ["N", 0.6667, 0.3333, 0.4154], ["N", 0.8333, 0.6667, 0.4154], ["N", 0.8333, 0.1667, 0.4154], ["Ga", 0.0, 0.5, 0.374], ["Ga", 0.1667, 0.8333, 0.374], ["Ga", 0.0, 0.0, 0.374], ["Ga", 0.1667, 0.3333, 0.374], ["Ga", 0.3333, 0.6667, 0.374], ["Ga", 0.3333, 0.1667, 0.374], ["Ga", 0.5, 0.5, 0.374], ["Ga", 0.6667, 0.8333, 0.374], ["Ga", 0.5, 0.0, 0.374], ["Ga", 0.6667, 0.3333, 0.374], ["Ga", 0.8333, 0.6667, 0.374], ["Ga", 0.8333, 0.1667, 0.374], ["N", 0.1667, 0.6667, 0.3604], ["N", 0.3333, 1.0, 0.3604], ["N", 0.1667, 0.1667, 0.3604], ["N", 0.3333, 0.5, 0.3604], ["N", 0.5, 0.8333, 0.3604], ["N", 0.5, 0.3333, 0.3604], ["N", 0.6667, 0.6667, 0.3604], ["N", 0.8333, 1.0, 0.3604], ["N", 0.6667, 0.1667, 0.3604], ["N", 0.8333, 0.5, 0.3604], ["N", 0.0, 0.8333, 0.3604], ["N", 1.0, 0.3333, 0.3604], ["H", 0.3333, 1.0, 0.3388], ["H", 0.1667, 0.1667, 0.3388], ["H", 0.3333, 0.5, 0.3388], ["H", 0.5, 0.8333, 0.3388], ["H", 0.6667, 0.6667, 0.3388], ["H", 0.6667, 0.1667, 0.3388], ["H", 0.8333, 0.5, 0.3388], ["H", 0.0, 0.8333, 0.3388], ["H", 1.0, 0.3333, 0.3388], ["Ga", 0.0024, 0.5011, 0.9988], ["Ga", 0.161, 0.8355, 0.9983], ["Ga", 0.0027, 0.0031, 0.0009], ["Ga", 0.1633, 0.3323, 0.0004], ["Ga", 0.3352, 0.6728, 0.9988], ["Ga", 0.336, 0.1694, 0.9997], ["Ga", 0.4967, 0.5012, 0.9998], ["Ga", 0.6699, 0.8369, 0.0065], ["Ga", 0.5016, 0.0077, 0.9984], ["Ga", 0.6692, 0.3399, 0.0017], ["Ga", 0.8347, 0.6694, 0.0008], ["Ga", 0.8297, 0.1707, 0.9991], ["N", 0.17, 0.6723, 0.0121], ["N", 0.3319, 0.0002, 0.0124], ["N", 0.1699, 0.1694, 0.0138], ["N", 0.3311, 0.5047, 0.0129], ["N", 0.502, 0.8393, 0.0128], ["N", 0.4988, 0.3386, 0.0142], ["N", 0.6634, 0.6661, 0.0138], ["N", 0.835, 0.0054, 0.0136], ["N", 0.6645, 0.1691, 0.0142], ["N", 0.8394, 0.5057, 0.0138], ["N", 0.9995, 0.8357, 0.0154], ["N", 0.9977, 0.3321, 0.0137], ["Ga", 0.1667, 0.6677, 0.0539], ["Ga", 0.3325, 0.9997, 0.054], ["Ga", 0.1678, 0.1672, 0.0548], ["Ga", 0.3327, 0.5006, 0.0545], ["Ga", 0.4983, 0.8344, 0.0551], ["Ga", 0.4994, 0.3336, 0.055], ["Ga", 0.6663, 0.6647, 0.0556], ["Ga", 0.8357, 0.0029, 0.0554], ["Ga", 0.6662, 0.1666, 0.0548], ["Ga", 0.835, 0.5009, 0.0548], ["Ga", 0.0007, 0.8337, 0.0553], ["Ga", 0.9996, 0.3333, 0.0546], ["N", 0.0, 0.5, 0.0685], ["N", 0.1667, 0.8333, 0.0685], ["N", 0.0, 0.0, 0.0685], ["N", 0.1667, 0.3333, 0.0685], ["N", 0.3333, 0.6667, 0.0685], ["N", 0.3333, 0.1667, 0.0685], ["N", 0.5, 0.5, 0.0685], ["N", 0.6667, 0.8333, 0.0685], ["N", 0.5, 0.0, 0.0685], ["N", 0.6667, 0.3333, 0.0685], ["N", 0.8333, 0.6667, 0.0685], ["N", 0.8333, 0.1667, 0.0685], ["Ga", 0.0, 0.5, 0.1099], ["Ga", 0.1667, 0.8333, 0.1099], ["Ga", 0.0, 0.0, 0.1099], ["Ga", 0.1667, 0.3333, 0.1099], ["Ga", 0.3333, 0.6667, 0.1099], ["Ga", 0.3333, 0.1667, 0.1099], ["Ga", 0.5, 0.5, 0.1099], ["Ga", 0.6667, 0.8333, 0.1099], ["Ga", 0.5, 0.0, 0.1099], ["Ga", 0.6667, 0.3333, 0.1099], ["Ga", 0.8333, 0.6667, 0.1099], ["Ga", 0.8333, 0.1667, 0.1099], ["N", 0.1667, 0.6667, 0.1235], ["N", 0.3333, 1.0, 0.1235], ["N", 0.1667, 0.1667, 0.1235], ["N", 0.3333, 0.5, 0.1235], ["N", 0.5, 0.8333, 0.1235], ["N", 0.5, 0.3333, 0.1235], ["N", 0.6667, 0.6667, 0.1235], ["N", 0.8333, 1.0, 0.1235], ["N", 0.6667, 0.1667, 0.1235], ["N", 0.8333, 0.5, 0.1235], ["N", 0.0, 0.8333, 0.1235], ["N", 1.0, 0.3333, 0.1235], ["Ga", 0.1667, 0.6667, 0.1649], ["Ga", 0.3333, 1.0, 0.1649], ["Ga", 0.1667, 0.1667, 0.1649], ["Ga", 0.3333, 0.5, 0.1649], ["Ga", 0.5, 0.8333, 0.1649], ["Ga", 0.5, 0.3333, 0.1649], ["Ga", 0.6667, 0.6667, 0.1649], ["Ga", 0.8333, 1.0, 0.1649], ["Ga", 0.6667, 0.1667, 0.1649], ["Ga", 0.8333, 0.5, 0.1649], ["Ga", 0.0, 0.8333, 0.1649], ["Ga", 1.0, 0.3333, 0.1649], ["N", 0.0, 0.5, 0.1785], ["N", 0.1667, 0.8333, 0.1785], ["N", 0.0, 0.0, 0.1785], ["N", 0.1667, 0.3333, 0.1785], ["N", 0.3333, 0.6667, 0.1785], ["N", 0.3333, 0.1667, 0.1785], ["N", 0.5, 0.5, 0.1785], ["N", 0.6667, 0.8333, 0.1785], ["N", 0.5, 0.0, 0.1785], ["N", 0.6667, 0.3333, 0.1785], ["N", 0.8333, 0.6667, 0.1785], ["N", 0.8333, 0.1667, 0.1785], ["Ga", 0.0, 0.5, 0.2199], ["Ga", 0.1667, 0.8333, 0.2199], ["Ga", 0.0, 0.0, 0.2199], ["Ga", 0.1667, 0.3333, 0.2199], ["Ga", 0.3333, 0.6667, 0.2199], ["Ga", 0.3333, 0.1667, 0.2199], ["Ga", 0.5, 0.5, 0.2199], ["Ga", 0.6667, 0.8333, 0.2199], ["Ga", 0.5, 0.0, 0.2199], ["Ga", 0.6667, 0.3333, 0.2199], ["Ga", 0.8333, 0.6667, 0.2199], ["Ga", 0.8333, 0.1667, 0.2199], ["N", 0.1667, 0.6667, 0.2334], ["N", 0.3333, 1.0, 0.2334], ["N", 0.1667, 0.1667, 0.2334], ["N", 0.3333, 0.5, 0.2334], ["N", 0.5, 0.8333, 0.2334], ["N", 0.5, 0.3333, 0.2334], ["N", 0.6667, 0.6667, 0.2334], ["N", 0.8333, 1.0, 0.2334], ["N", 0.6667, 0.1667, 0.2334], ["N", 0.8333, 0.5, 0.2334], ["N", 0.0, 0.8333, 0.2334], ["N", 1.0, 0.3333, 0.2334], ["H", 0.3333, 1.0, 0.255], ["H", 0.1667, 0.1667, 0.255], ["H", 0.3333, 0.5, 0.255], ["H", 0.5, 0.8333, 0.255], ["H", 0.6667, 0.6667, 0.255], ["H", 0.6667, 0.1667, 0.255], ["H", 0.8333, 0.5, 0.255], ["H", 0.0, 0.8333, 0.255], ["H", 1.0, 0.3333, 0.255], ["O", 0.5694, 0.9625, 0.7324], ["O", 0.2166, 0.7051, 0.7345], ["Hf", 0.958, 0.1655, 0.8315], ["Hf", 0.0996, 0.728, 0.6752], ["O", 0.4734, 0.5115, 0.9603], ["O", 0.9684, 0.7913, 0.697], ["O", 0.2106, 0.432, 0.7583], ["O", 0.9526, 0.2285, 0.9163], ["O", 0.6606, 0.8319, 0.6315], ["Hf", 0.7005, 0.6993, 0.8937], ["O", 0.7937, 0.0028, 0.7147], ["O", 0.1547, 0.97, 0.8813], ["O", 0.0851, 0.3423, 0.8524], ["O", 0.2235, 0.8315, 0.8416], ["O", 0.8019, 0.5369, 0.8127], ["Si", 0.6648, 0.1947, 0.8408], ["O", 0.1179, 0.8272, 0.9604], ["O", 0.5596, 0.8386, 0.6776], ["Si", 0.7954, 0.1639, 0.9276], ["O", 0.5313, 0.3849, 0.8257], ["Hf", 0.4796, 0.8968, 0.925], ["O", 0.2711, 0.1172, 0.6913], ["Hf", 0.355, 0.9868, 0.8705], ["O", 0.1858, 0.1885, 0.9062], ["O", 0.7484, 0.2792, 0.9166], ["O", 0.5248, 0.1157, 0.6885], ["Si", 0.9272, 0.1372, 0.655], ["O", 0.7695, 0.7662, 0.7237], ["O", 0.6803, 0.0083, 0.9163], ["O", 0.9333, 0.4802, 0.6313], ["O", 0.3633, 0.1731, 0.8661], ["O", 0.6788, 0.3164, 0.8636], ["O", 0.0049, 0.6954, 0.8821], ["Si", 0.7982, 0.6522, 0.7001], ["O", 0.0006, 0.3055, 0.6561], ["Si", 0.9986, 0.8376, 0.8856], ["O", 0.398, 0.205, 0.6317], ["Si", 0.1938, 0.8418, 0.807], ["Si", 0.2095, 0.1625, 0.873], ["O", 0.4818, 0.332, 0.9132], ["Hf", 0.5488, 0.2228, 0.936], ["O", 0.943, 0.831, 0.9182], ["Si", 0.3619, 0.0407, 0.6992], ["O", 0.2151, 0.3008, 0.6345], ["O", 0.7519, 0.5287, 0.7235], ["O", 0.5571, 0.5896, 0.8683], ["Hf", 0.376, 0.8702, 0.7516], ["O", 0.7608, 0.0772, 0.6616], ["Hf", 0.6939, 0.1405, 0.7099], ["O", 0.5283, 0.9829, 0.6325], ["O", 0.6903, 0.2746, 0.8101], ["O", 0.0322, 0.4859, 0.9618], ["Hf", 0.5254, 0.3935, 0.8672], ["O", 0.3855, 0.7062, 0.9587], ["O", 0.0103, 0.0856, 0.6761], ["Hf", 0.0901, 0.4102, 0.932], ["Hf", 0.5082, 0.63, 0.66], ["Hf", 0.2723, 0.5656, 0.7269], ["O", 0.6645, 0.377, 0.6376], ["Hf", 0.9469, 0.4881, 0.8031], ["O", 0.7852, 0.1557, 0.8456], ["Si", 0.0357, 0.3847, 0.6867], ["O", 0.9275, 0.0184, 0.8024], ["O", 0.6737, 0.2611, 0.736], ["O", 0.1682, 0.3178, 0.9617], ["O", 0.2759, 0.8844, 0.6854], ["O", 0.7271, 0.5343, 0.8939], ["Hf", 0.2336, 0.2569, 0.6738], ["Si", 0.4348, 0.6097, 0.9408], ["Si", 0.5051, 0.3582, 0.6436], ["O", 0.6632, 0.3519, 0.9645], ["O", 0.2828, 0.4411, 0.8127], ["Si", 0.6522, 0.4049, 0.8046], ["O", 0.3403, 0.9015, 0.7908], ["O", 0.1244, 0.9392, 0.8], ["O", 0.56, 0.7273, 0.9216], ["O", 0.5212, 0.4976, 0.6275], ["O", 0.4477, 0.3892, 0.6729], ["Si", 0.6205, 0.935, 0.6497], ["O", 0.5147, 0.0577, 0.845], ["O", 0.8628, 0.5642, 0.6764], ["O", 0.1248, 0.7839, 0.6357], ["O", 0.6867, 0.6547, 0.6776], ["O", 0.0304, 0.9972, 0.7519], ["O", 0.4472, 0.7146, 0.7479], ["O", 0.0003, 0.9865, 0.9629], ["O", 0.882, 0.4616, 0.7635], ["Si", 0.8237, 0.5225, 0.6436], ["O", 0.3057, 0.4927, 0.9217], ["Si", 0.2492, 0.4352, 0.8465], ["O", 0.6216, 0.4085, 0.7713], ["Hf", 0.1652, 0.6501, 0.868], ["O", 0.0983, 0.6782, 0.7991], ["O", 0.4643, 0.0556, 0.9073], ["Si", 0.9807, 0.839, 0.9517], ["O", 0.8368, 0.7061, 0.9635], ["O", 0.7976, 0.1563, 0.9617], ["O", 0.9337, 0.097, 0.6223], ["O", 0.3506, 0.0144, 0.733], ["O", 0.1686, 0.3656, 0.699], ["Hf", 0.8596, 0.4643, 0.8847], ["Hf", 0.6029, 0.8032, 0.719], ["O", 0.3707, 0.6406, 0.6339], ["Si", 0.1729, 0.3509, 0.7878], ["O", 0.4952, 0.0159, 0.9592], ["Hf", 0.943, 0.9545, 0.7153], ["O", 0.8206, 0.6502, 0.6287], ["O", 0.0163, 0.3217, 0.7989], ["O", 0.3238, 0.8039, 0.8937], ["O", 0.0823, 0.1091, 0.8514], ["O", 0.3633, 0.1891, 0.9606], ["O", 0.8616, 0.8256, 0.87], ["O", 0.0562, 0.5127, 0.9008], ["O", 0.8952, 0.3012, 0.7042], ["O", 0.9716, 0.5018, 0.8486], ["Hf", 0.3097, 0.3014, 0.9355], ["O", 0.2975, 0.592, 0.8564], ["Si", 0.0614, 0.0329, 0.7857], ["Si", 0.736, 0.4181, 0.7477], ["O", 0.1159, 0.5545, 0.6867], ["O", 0.4333, 0.6096, 0.6997], ["O", 0.1723, 0.2028, 0.7871], ["O", 0.3134, 0.3525, 0.8647]]}, "definitions": "The barrier for holes is the channel's valence edge less the insulator's, and that for electrons is the insulator's conduction edge less the channel's. By our own rule, the glass's valence edge passes over one filled level for every 20 anions, which in oxides usually puts it 0.2 to 0.7 eV under the highest, and with nitrogen can put it further. Its conduction edge passes over up to as many empty levels that are spread over fewer than ten atoms.", "run_times": ["r²SCAN and HSE06 on the channel's crystal (4 atoms): 11 s on 16 vCPUs (Intel Xeon).", "melt, quench and vibrations of the glass with PET-MAD, 6 runs (108 atoms): 848 to 2,033 s each on 4 vCPUs (AMD EPYC, Intel Xeon).", "r²SCAN relaxation of the glass in the DFT code, 6 runs (108 atoms): 125 to 521 s each on 16 vCPUs (AMD EPYC, Intel Xeon).", "levels of the glass in the DFT code, once with HSE06 and twice with dielectric-dependent PBE0, 6 runs (108 atoms): 339 to 556 s each on 16 vCPUs (AMD EPYC).", "melt and quench of the insulator on the channel with PET-MAD, 10 runs (291 atoms): 788 to 2,720 s each on 16 vCPUs (AMD EPYC, Intel Xeon).", "r²SCAN relaxation of the stack in the DFT code, 10 runs (381 atoms): 470 to 856 s each on 16 vCPUs (AMD EPYC)."]}